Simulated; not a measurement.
{"formula": "Cs2TlInCl6", "space_group": "Fm-3m", "property": "refractive index and optical absorption", "method": {"name": "r²SCAN+rVV10 by independent particles, moved to HSE06's gap, without excitons, local fields, phonons or spin–orbit coupling", "program": "dft", "known_error": "In our tests on 54 crystals with direct gaps over 1.2 eV, it missed the refractive index measured below the gap by 3% on average, while Abbe numbers were about a quarter too high, and absorption near the edge was often only half the measured."}, "notes": ["The onsets share the error of HSE06's gap. In our tests on 31 oxides and halides of Zn, Cd, Ga, In, Ge, Sn or Sb, HSE06's gap was nearly always narrower than the measured one, by 0.55 eV on average.", "In our tests on five halides of Tl or Pb, HSE06's gap with the coupling was 0.4 to 1.0 eV narrower than the measured one.", "Coordinates of k are in the reciprocal axes of the conventional cell.", "The remaining notes are on the crystal's structure and ground state.", "Without spin–orbit coupling, the gap in r²SCAN+rVV10 of a halide of Tl or Pb is typically about 10% too narrow."], "caution": "Some of these results are doubtful; see the notes after them.", "structure": {"cell": {"a": 10.981}, "sites": [["Cs", "8c", 0.25, 0.25, 0.25], ["Tl", "4a", 0, 0, 0], ["In", "4b", 0.5, 0.5, 0.5], ["Cl", "24e", 0.271, 0, 0]], "relaxed_in": "r²SCAN+rVV10", "starting_structure": "a calculated one from the Materials Project"}, "values": {"refractive_index_at_long_wavelengths": 1.81, "electronic_permittivity": 3.29, "refractive_index_at_589_nm": 1.87, "abbe_number": 19, "onset_of_direct_absorption_at_1_per_μm_eV": 3.96, "onset_above_band_gap_eV": 0.72, "onset_of_direct_absorption_at_10_per_μm_eV": 3.96, "direct_absorption_at_589_nm_per_μm": 0, "efficiency_of_an_ideal_solar_cell_0.5_μm_thick_by_direct_absorption_percent": 0.0}, "ground_state": {"method": "r²SCAN+rVV10", "program": "dft", "energy_above_hull_meV_per_atom": 18, "magnetic_order": "none"}, "notes_on_the_results": {"notes": ["Every transition is moved up by 0.51 eV, which makes the least direct gap 3.96 eV, as in HSE06. The band gap in HSE06 is 3.24 eV, and without phonons nothing is absorbed between the two.", "The transition across r²SCAN+rVV10's least direct gap, at a point near k = (0.71, 0.54, 0.25), is allowed: its Kane energy 2|p|²/m is 2.75 eV, as a mean over polarisations.", "Up to 11 eV, the mean ε₂, smoothed by 0.1 eV, has peaks of 3.6 at 4.1 eV, 3.0 at 6.1 eV, 3.3 at 7.5 eV and 3.9 at 9.5 eV.", "Spin–orbit coupling, which is left out, narrows the least direct gap by 0.08 eV, and may move the onsets by as much."]}, "run_times": {"this_property": ["HSE06 single point with band energies (10 atoms, 3×3×3 k-mesh, bands at 4 k-points): 22 s on 16 vCPUs (Intel Xeon).", "r²SCAN+rVV10 single point with independent-particle optics (10 atoms, 4×4×4 k-mesh, 101 bands, k·p interpolation between the k-points): 26 s on 4 vCPUs (Intel Xeon).", "r²SCAN+rVV10 single point with independent-particle optics (10 atoms, 4×4×4 k-mesh, 1 k-point for the optics, 24 empty bands): 20 s on 4 vCPUs (Intel Xeon).", "Together these used 8.9 vCPU-minutes."]}}